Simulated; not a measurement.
{"formula": "LaAu2AlGe", "space_group": "P4/nmm", "property": "electric field gradients and quadrupole couplings", "method": {"name": "r²SCAN", "program": "dft", "known_error": "These runs use's own PAW data, which differ from the ground state's."}, "notes": ["The gradients are for atoms at rest. Vzz is the tensor's principal value of largest size. A coupling is the size of eQVzz/h, for the isotope's tabulated quadrupole moment Q (Stone, IAEA, INDC(NDS)-0833, 2021). A site's number counts its element's sites in the structure's order.", "Spin–orbit coupling is left out, which can move the gradients at and beside Au. In our tests it moved some heavy elements' by next to nothing, and Bi's in Bi₂Se₃ by over half."], "caution": "Some of these results are doubtful; see the notes after them.", "structure": {"origin_choice": 2, "cell": {"a": 4.397, "c": 10.762}, "sites": [["La", "2c", 0.25, 0.25, 0.2407], ["Au", "2a", 0.75, 0.25, 0], ["Au", "2c", 0.25, 0.25, 0.6257], ["Al", "2b", 0.75, 0.25, 0.5], ["Ge", "2c", 0.25, 0.25, 0.8616]], "relaxed_in": "r²SCAN", "starting_structure": "a calculated one from the Open Quantum Materials Database"}, "values": {"sites": {"La": {"Vzz_1e21_V_per_m2": 4.73, "asymmetry": 0.0, "isotope": "139La", "quadrupole_coupling_size_MHz": 23.6, "highest_NQR_line_MHz": 5.05}, "Au1": {"Vzz_1e21_V_per_m2": -10.7, "asymmetry": 0.0, "Vzz_axis": "along c", "isotope": "197Au", "quadrupole_coupling_size_MHz": 142, "highest_NQR_line_MHz": 70.9}, "Au2": {"Vzz_1e21_V_per_m2": 5.3, "asymmetry": 0.0, "Vzz_axis": "along c (towards a neighbouring Ge)", "isotope": "197Au", "quadrupole_coupling_size_MHz": 70.1, "highest_NQR_line_MHz": 35.1}, "Al": {"Vzz_1e21_V_per_m2": -0.92, "asymmetry": 0.0, "isotope": "27Al", "quadrupole_coupling_size_MHz": 3.24, "highest_NQR_line_MHz": 0.973}, "Ge": {"Vzz_1e21_V_per_m2": 3.58, "asymmetry": 0.0, "isotope": "73Ge", "quadrupole_coupling_size_MHz": 16.9, "highest_NQR_line_MHz": 2.82}}}, "ground_state": {"method": "r²SCAN", "program": "dft", "energy_above_hull_meV_per_atom": 0, "magnetic_order": "none"}, "notes_on_the_results": {"notes": ["By Löwdin's projections in the DFT code, Au1's d orbitals hold 9.60 electrons, and dxy + dx²−y² − (dxz + dyz)/2 − dz² is +0.04, with z along the axis of Vzz; Au2's d orbitals hold 9.52 electrons, and dxy + dx²−y² − (dxz + dyz)/2 − dz² is +0.01, with z along the axis of Vzz. These counts move charge from anions to cations, so they compare only between sites with like neighbours, and to about 0.03 electron. A positive imbalance makes Vzz more positive, but uneven p orbitals, which aren't counted, often outweigh it.", "The gradient at Au1 and Au2 is less sure than the known error says. Those of linear gold(I) were 11 to 38% too small, and those of square-planar gold(III) up to 1.9 mm/s off, most of all where the measured one is near zero.", "At La, Al and Ge, a coarser mesh of k-points may change the gradient by up to a quarter, or by 0.04 × 10²¹ V/m² where it is small."]}, "run_times": {"this_property": ["r²SCAN single point with electric field gradients (10 atoms, 1,960 k-points): 35 s on 4 vCPUs (AMD EPYC).", "r²SCAN single point with electric field gradients on a coarser k-mesh as a check (10 atoms, 968 k-points): 75 s on 4 vCPUs (Intel Xeon).", "r²SCAN single point (10 atoms, 432 k-points): 30 s on 4 vCPUs (AMD EPYC).", "Together these used 9.3 vCPU-minutes."]}}